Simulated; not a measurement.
{"formula": "CaMg14VO16", "space_group": "P4/mmm", "property": "band gap", "method": {"name": "HSE06, without phonons or spin–orbit coupling", "program": "dft", "known_error": "In our tests on seven magnetic oxides of Ti or V, HSE06's gap was 0.9 to 2.2 eV wider than the measured one."}, "notes": ["Excitations within a partly filled d shell can absorb light far below this gap.", "The remaining notes are on the crystal's structure and ground state.", "r²SCAN+U can choose the wrong magnetic order, or give one to a crystal that really has none."], "caution": "The crystal's structure or ground state is in some doubt; see the notes after the results.", "values": {"band_gap_eV": 3.07, "gap_type": null, "least_direct_gap_eV": null, "sizes_of_the_largest_moments_within_atomic_spheres_μB": {"V": 2.22}}, "structure": {"cell": {"a": 8.511, "c": 4.276}, "sites": [["Ca", "1a", 0, 0, 0], ["Mg", "2f", 0, 0.5, 0], ["Mg", "4j", 0.2529, 0.2529, 0], ["Mg", "4m", 0.2559, 0, 0.5], ["Mg", "4o", 0.2497, 0.5, 0.5], ["V", "1c", 0.5, 0.5, 0], ["O", "1b", 0, 0, 0.5], ["O", "1d", 0.5, 0.5, 0.5], ["O", "2e", 0, 0.5, 0.5], ["O", "4k", 0.2504, 0.2504, 0.5], ["O", "4l", 0.2633, 0, 0], ["O", "4n", 0.2475, 0.5, 0]], "relaxed_in": "r²SCAN+U (U = 1 eV on V)", "starting_structure": "a calculated one from the Materials Project"}, "ground_state": {"method": "r²SCAN+U", "program": "dft", "energy_above_hull_meV_per_atom": 43, "band_gap_eV": 2.4, "magnetic_order": "antiferromagnetic"}, "notes_on_the_results": {"notes": ["Whether the gap is direct is left open, since the calculated cell, of 64 atoms, is nearly 32 copies of a smaller one, whose bands it folds together.", "The remaining notes are on the crystal's structure and ground state.", "The lowest calculated mixture of competing phases rests on the fitted energy of V, with which that metal's compounds are usually off by 0.1 eV for each of its atoms, and seldom by over 0.3. Alloys and other metal-rich compounds of V are left out in r²SCAN+U, and one of them might lower the mixture."]}, "run_times": {"this_property": ["HSE06 single point with band energies (64 atoms, 6 k-points, bands at 5 k-points, spin-polarised): 76 s on 32 vCPUs (AMD EPYC)."]}}